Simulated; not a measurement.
{"formula": "Ni5Rh6Pt", "space_group": "Cmmm", "property": "electric field gradients and quadrupole couplings", "method": {"name": "r²SCAN", "program": "our DFT code", "known_error": "These runs use our DFT code's usual PAW data, as the ground state did."}, "notes": ["The gradients are for atoms at rest. Vzz is the tensor's principal value of largest size. A coupling is the size of eQVzz/h, for the isotope's tabulated quadrupole moment Q (Stone, IAEA, INDC(NDS)-0833, 2021). A site's number counts its element's sites in the structure's order.", "Spin–orbit coupling is left out, which can move the gradients at and beside Pt. In our tests it moved some heavy elements' by next to nothing, and Bi's in Bi₂Se₃ by over half.", "We haven't compared a gradient at Pt with measurement, so the known error doesn't cover it.", "The gradients are those of the magnetic state, whose order, uneven filling of the orbitals or slight distortion can give a site a gradient or an asymmetry that the structure's symmetry forbids. Where it makes a site's atoms differ, the largest is given. An NQR line leaves out the hyperfine field of that order, which would split it.", "The remaining notes are on the crystal's structure and ground state.", "The magnetic orders were compared without spin–orbit coupling, which is strong on Rh, and can change which is lowest.", "r²SCAN can give a metal moments that are too large, or that the real one lacks, and can choose the wrong order."], "caution": "Some of these results are doubtful; see the notes after them.", "values": {"sites": {"Ni1": {"Vzz_1e21_V_per_m2": -3.69, "asymmetry": 0.16, "isotope": "61Ni", "quadrupole_coupling_size_MHz": 14.5, "highest_NQR_line_MHz": 7.27}, "Ni2": {"Vzz_1e21_V_per_m2": -2.76, "asymmetry": 0.12, "isotope": "61Ni", "quadrupole_coupling_size_MHz": 10.8, "highest_NQR_line_MHz": 5.42}, "Ni3": {"Vzz_1e21_V_per_m2": -1.78, "asymmetry": 0.0, "isotope": "61Ni", "quadrupole_coupling_size_MHz": 6.97, "highest_NQR_line_MHz": 3.48}, "Rh1": {"Vzz_1e21_V_per_m2": 1.34, "asymmetry": 0.03}, "Rh2": {"Vzz_1e21_V_per_m2": -1.19, "asymmetry": 0.9}, "Pt": {"Vzz_1e21_V_per_m2": -5.82, "asymmetry": 0.89, "Vzz_axis": "along c"}}}, "structure": {"cell": {"a": 3.712, "b": 11.172, "c": 7.424}, "sites": [["Ni", "2a", 0, 0, 0], ["Ni", "4i", 0, 0.3348, 0], ["Ni", "4j", 0, 0.3304, 0.5], ["Rh", "4l", 0, 0.5, 0.2405], ["Rh", "8n", 0, 0.1689, 0.2443], ["Pt", "2d", 0, 0, 0.5]], "relaxed_in": "r²SCAN", "starting_structure": "a calculated one from the Alexandria database"}, "ground_state": {"method": "r²SCAN", "program": "our DFT code", "energy_above_hull_meV_per_atom": 54, "magnetic_order": "ferromagnetic"}, "notes_on_the_results": {"notes": ["By Löwdin's projections in our DFT code, Pt's d orbitals hold 8.91 electrons, and dxy + dx²−y² − (dxz + dyz)/2 − dz² is +0.03, with z along the axis of Vzz. These counts move charge from anions to cations, so they compare only between sites with like neighbours, and to about 0.03 electron. A positive imbalance makes Vzz more positive, but uneven p orbitals, which aren't counted, often outweigh it.", "The gradient at Pt is what is left of large parts that cancel.", "The gradient at Ni1, Ni2 and Ni3 is less sure than the known error says. In our repeats of gradients over 0.3 × 10²¹ V/m² that passed our other checks, our DFT code's and VASP's sizes differed by over a quarter at 17 of 48 sites of Ni, against 4% of the sites of most other elements.", "At Ni1, Ni2, Ni3, Rh1 and Rh2, a coarser mesh of k-points may change the gradient by up to a quarter, or by 0.04 × 10²¹ V/m² where it is small.", "Where the asymmetry is near 1, Vzz's sign and axis say little."]}, "run_times": {"this_property": ["Our DFT code, r²SCAN single point with electric field gradients (12 atoms, 1,152 k-points, spin-polarised): 2.1 min on 16 vCPUs (Intel Xeon).", "Our DFT code, r²SCAN single point with electric field gradients on a coarser k-mesh as a check (12 atoms, 600 k-points, spin-polarised): 50 s on 16 vCPUs (Intel Xeon).", "Our DFT code, r²SCAN single point (12 atoms, 800 k-points, spin-polarised): 3.9 min on 16 vCPUs (Intel Xeon).", "Together these used 1.8 vCPU-hours."]}}